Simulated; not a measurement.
{"formula": "C9H7NO4", "space_group": "P2_1", "property": "spin–orbit splittings at the band edges", "method": {"name": "r²SCAN with spin–orbit coupling", "program": "dft", "known_error": "In our tests on 11 semiconductors with no atom heavier than tellurium, r²SCAN's split-off energies were typically 5% under the measured ones (in Carrier and Wei, arXiv:cond-mat/0403409), while its gaps are usually too narrow, and its spin splittings have had only one test against measurement (Sakano et al., arXiv:1205.3005)."}, "notes": ["The bands, and so the gap, were made self-consistent with spin–orbit coupling, with no atom moved.", "Coordinates of k are in the reciprocal axes of the conventional cell.", "The remaining notes are on the crystal's structure and ground state.", "In a crystal of molecules, the gap in r²SCAN+rVV10 was typically 35 to 45% narrower than by G₀W₀ in our tests."], "structure": {"cell": {"a": 3.594, "b": 6.957, "c": 15.847, "beta": 98.82}, "sites": [["C", "2a", 0.0332, 0, 0.2844], ["C", "2a", 0.0502, 0.1259, 0.1431], ["C", "2a", 0.1137, 0.148, 0.2314], ["C", "2a", 0.0926, 0.4537, 0.8919], ["C", "2a", 0.1123, 0.3242, 0.7486], ["C", "2a", 0.1725, 0.3069, 0.8382], ["C", "2a", 0.1729, 0.1678, 0.6911], ["C", "2a", 0.2727, 0.1953, 0.6138], ["C", "2a", 0.3519, 0.0371, 0.5589], ["H", "2a", 0.097, 0.0174, 0.3531], ["H", "2a", 0.1145, 0.2411, 0.1018], ["H", "2a", 0.142, 0.022, 0.7128], ["H", "2a", 0.2357, 0.28, 0.2595], ["H", "2a", 0.1509, 0.4336, 0.9602], ["H", "2a", 0.3244, 0.3367, 0.5895], ["H", "2a", 0.3883, 0.7627, 0.5489], ["O", "2a", 0.2829, 0.0988, 0.9525], ["O", "2a", 0.2961, 0.8625, 0.5867], ["O", "2a", 0.4754, 0.5283, 0.1604], ["O", "2a", 0.4743, 0.065, 0.491], ["N", "2a", 0.3361, 0.1327, 0.8794]], "relaxed_in": "r²SCAN+rVV10", "starting_structure": "a measured one from the Crystallography Open Database"}, "values": {"r²SCAN_gap_without_the_coupling_eV": 2.54, "r²SCAN_gap_with_the_coupling_eV": 2.54, "valence_top_at": "Γ", "conduction_bottom_at": "zone-boundary point k = (0, 0, 0.5)", "valence_spin_splitting_meV": 0, "valence_spin_splitting_coefficient_α_eV_Å": "under 0.05", "conduction_spin_splitting_meV": 0, "conduction_spin_splitting_coefficient_α_eV_Å": "under 0.05"}, "ground_state": {"method": "r²SCAN+rVV10", "program": "dft", "energy_above_hull_meV_per_atom": 378, "magnetic_order": "none"}, "notes_on_the_results": {"notes": ["Without the coupling, neither edge is a threefold level that lies clear of the other bands, so no split-off energy is given.", "Spins at the valence edge: the band's two branches lie within 1 meV of each other. Near Γ they have no splitting that is linear in k, or one with a coefficient under 0.05 eV Å.", "Spins at the conduction edge: the band's two branches lie within 1 meV of each other. Near the zone-boundary point k = (0, 0, 0.5) they have no splitting that is linear in k, or one with a coefficient under 0.05 eV Å.", "The remaining notes are on the crystal's structure and ground state.", "Its volume ends 6% smaller than in the measured structure from which it began. The calculation leaves out thermal and zero-point expansion."]}, "run_times": {"this_property": ["r²SCAN single point (42 atoms, 30 k-points): 20 s on 4 vCPUs (AMD EPYC).", "r²SCAN single point (42 atoms, 108 k-points): 13 s on 16 vCPUs (AMD EPYC).", "r²SCAN single point with band energies, 2 runs (42 atoms, 30 k-points): 10 s (bands at 10 k-points) and 15 s (bands at 46 k-points) on 16 vCPUs (AMD EPYC).", "r²SCAN+SOC single point with band energies (42 atoms, 30 k-points, with a search for the band edges over many further k-points): 1.9 min on 16 vCPUs (AMD EPYC).", "Together these used 42 vCPU-minutes."]}}